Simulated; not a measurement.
{"formula": "Rb2NaVSe4", "space_group": "Fddd", "property": "Bader charges", "method": {"name": "r²SCAN+rVV10, with Bader's analysis of the density", "program": "our DFT code", "known_error": "In our tests on over 100 crystals, our DFT code's and VASP's mean charges of an element differed by 0.01 e in the median, and by about 0.3 e at most, in perchlorates, where our DFT code's match a calculation with all the electrons."}, "notes": ["A Bader charge is not an oxidation state: in a salt it's usually smaller, and in an alloy it also counts how the atoms share the space.", "Our own script averages the atoms' charges, and gives any maximum of the density on a bond between two like atoms of a non-metal or metalloid to those atoms.", "The remaining notes are on the crystal's structure and ground state.", "The gap in r²SCAN+rVV10 is typically 20 to 30% too narrow, by our tests."], "structure": {"origin_choice": 2, "cell": {"a": 6.688, "b": 13.432, "c": 23.277}, "sites": [["Rb", "16g", 0.125, 0.125, 0.4433], ["Na", "8a", 0.125, 0.125, 0.125], ["V", "8b", 0.125, 0.125, 0.625], ["Se", "32h", 0.0666, 0.2747, 0.9322]], "relaxed_in": "r²SCAN+rVV10", "starting_structure": "a calculated one, made by putting other elements into a structure from the Materials Project or the Crystallography Open Database and relaxing it with the learned potential PET-OMat"}, "values": {"mean_charges_e": {"Rb": 0.82, "Na": 0.84, "V": 1.43, "Se": -0.98}, "mean_basin_volumes_Å3": {"Rb": 30.2, "Na": 10.2, "V": 10.8, "Se": 45.0}}, "ground_state": {"method": "r²SCAN+rVV10", "program": "our DFT code", "energy_above_hull_meV_per_atom": 31, "magnetic_order": "none"}, "run_times": {"this_property": ["Our DFT code, r²SCAN+rVV10 single point with Bader charges (16 atoms, 81 k-points): 32 s on 16 vCPUs (Intel Xeon)."]}}